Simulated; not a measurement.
{"formula": "In3AsTeSe2", "space_group": "Cm", "property": "spin–orbit splittings at the band edges", "method": {"name": "r²SCAN with spin–orbit coupling", "program": "dft", "known_error": "In our tests on 11 semiconductors with no atom heavier than tellurium, r²SCAN's split-off energies were typically 5% under the measured ones (in Carrier and Wei, arXiv:cond-mat/0403409), while its gaps are usually too narrow, and its spin splittings have had only one test against measurement (Sakano et al., arXiv:1205.3005)."}, "notes": ["The bands, and so the gap, were made self-consistent with spin–orbit coupling, with no atom moved.", "Coordinates of k are in the reciprocal axes of the conventional cell.", "The remaining notes are on the crystal's structure and ground state.", "Without spin–orbit coupling, a narrow gap in r²SCAN+rVV10 of a compound of Sb, Te, Hg or Tl can be too wide as well as too narrow."], "structure": {"cell": {"a": 13.888, "b": 4.24, "c": 7.481, "beta": 99.71}, "sites": [["In", "2a", 0, 0, 0], ["In", "2a", 0.2327, 0, 0.7731], ["In", "2a", 0.4925, 0, 0.5147], ["As", "2a", 0.4253, 0, 0.8196], ["Te", "2a", 0.9032, 0, 0.3054], ["Se", "2a", 0.1843, 0, 0.0843], ["Se", "2a", 0.683, 0, 0.5559]], "relaxed_in": "r²SCAN+rVV10", "starting_structure": "a calculated one, made by putting other elements into a structure from the Materials Project or the Crystallography Open Database and relaxing it with the learned potential PET-OMat"}, "values": {"r²SCAN_gap_without_the_coupling_eV": 0.74, "r²SCAN_gap_with_the_coupling_eV": 0.71, "valence_top_at": "near k = (0.01, 0, −0.01)", "conduction_bottom_at": "near k = (0.01, 0, −0.01)", "valence_spin_splitting_meV": 0, "valence_spin_splitting_coefficient_α_eV_Å": 0.21, "conduction_spin_splitting_meV": 6, "conduction_spin_splitting_coefficient_α_eV_Å": 0.49}, "ground_state": {"method": "r²SCAN+rVV10", "program": "dft", "energy_above_hull_meV_per_atom": 22, "magnetic_order": "none"}, "notes_on_the_results": {"notes": ["Without the coupling, neither edge is a threefold level that lies clear of the other bands, so no split-off energy is given.", "Spins at the valence edge: the band's two branches lie within 1 meV of each other. Near Γ they part by 2αk, with a linear coefficient α of 0.21 eV Å along [0 1 0], 0.09 roughly along [1 0 3], and next to nothing at right angles to both. The spins mix Rashba's pattern with Dresselhaus's. Their component along any one axis makes up at most 85% of their squared length, with each direction of k weighted by its splitting squared. Rashba's pattern makes up 83% of the spins' squared length, with the same weights.", "Spins at the conduction edge: the band's two branches lie 6.2 meV apart. The edge lies 0.008 Å⁻¹ from Γ, where time reversal makes them meet, and 1.1 meV lower than the band there. Near Γ they part by 2αk, with a linear coefficient α of 0.49 eV Å roughly along [0 0 1], 0.36 along [0 1 0], and next to nothing at right angles to both. The spins circle round the point at right angles to k, in Rashba's pattern. Their component along any one axis makes up at most 65% of their squared length, with each direction of k weighted by its splitting squared. Rashba's pattern makes up 96% of the spins' squared length, with the same weights."]}, "run_times": {"this_property": ["r²SCAN single point, 2 runs (7 atoms): 13 s (48 k-points) and 29 s (200 k-points) on 4 vCPUs (AMD EPYC).", "r²SCAN single point with band energies (7 atoms, 120 k-points, bands at 197 k-points): 18 s on 16 vCPUs (AMD EPYC).", "r²SCAN single point with band energies (7 atoms, 120 k-points, bands at 17 k-points): 28 s on 4 vCPUs (AMD EPYC).", "r²SCAN+SOC single point with band energies (7 atoms, 80 k-points, with a search for the band edges over many further k-points): 39 s on 16 vCPUs (AMD EPYC).", "Together these used 20 vCPU-minutes."]}}